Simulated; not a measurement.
{"formula": "Ba4ScNb3O12", "space_group": "Im-3m", "property": "optical response and colour of a metal", "method": {"name": "r²SCAN", "program": "dft", "known_error": "In our tests on 21 metals, its reflectance near 633 nm missed the measured one by 4 percentage points in the median, but by 19 to 28 in copper, TiN and AuAl₂, and in an earlier test by 38 in VN."}, "notes": ["The spectrum is that of independent particles, without local fields or spin–orbit coupling. The free electrons' damping isn't calculated, but taken as 0.1 eV. The transitions between bands are smeared by 0.1 eV, and their lifetimes, which would smooth peaks and dips, are left out.", "A reflectance is a flat surface's at normal incidence, and the colour is that of its mirror reflection in daylight. They and ε are means over polarisations. The film is free-standing and has that mean ε, and the sunlight is AM1.5G. The sphere is far smaller than the wavelength, and a value for a range is a mean over photon energy. The dip is the lowest clear local minimum from 390 to 750 nm, and its place is only rough.", "These are the figures of the magnetic order that is given, and can change much with that order. The plasma energy and colour can be far off if the moments are false.", "The lowest plasmon is taken as the first energy at which ε₁ rises through zero with an ε₂ under 2, or under 5 if that zero is sharp. The strongest peak of energy loss can lie far higher.", "The remaining notes are on the crystal's structure and ground state.", "Without a U, r²SCAN can turn an insulating oxide or halide with moments into a metal.", "r²SCAN can give a metal moments that are too large, or that the real one lacks, and can choose the wrong order."], "caution": "The crystal's structure or ground state is in some doubt; see the notes after the results.", "values": {"unscreened_plasma_energy_of_free_electrons_eV": 3.06, "lowest_plasmon_eV": 1.52, "interband_onset_eV": null, "width_of_clear_window_above_plasmon_eV": 2.65, "reflectance_percent": {"450 nm": 11, "550 nm": 7, "633 nm": 3, "650 nm": 2}, "permittivity_at_633_nm": {"ε1": 1.9, "ε2": 0.35}, "dip_in_reflectance": {"wavelength_nm": 690, "reflectance_percent": 2}, "interband_ε2": {"0.5 eV": 0.96, "0.75 eV": 0.16, "1 eV": 0.95, "1.25 eV": 1.3, "1.5 eV": 0.77, "2 eV": 0.19, "3 eV": 0.24, "5 eV": 4.4}, "colour_CIELAB": {"L*": 31, "a*": -7, "b*": -14, "C*": 16}, "sunlight_absorbed_by_an_opaque_piece_percent": 71, "daylight_through_a_10_nm_film_percent": 97, "absorption_of_a_small_sphere_in_water_um2_per_um3": {"400 to 700 nm": 1.7, "700 to 1350 nm": 27}, "mean_interband_ε2_from_800_to_2500_nm": 0.79}, "structure": {"cell": {"a": 8.22}, "sites": [["Ba", "8c", 0.25, 0.25, 0.25], ["Sc", "2a", 0, 0, 0], ["Nb", "6b", 0, 0.5, 0.5], ["O", "12d", 0.25, 0, 0.5], ["O", "12e", 0.2571, 0, 0]], "relaxed_in": "r²SCAN", "starting_structure": "a calculated one from the Alexandria database"}, "ground_state": {"method": "r²SCAN", "program": "dft", "energy_above_hull_meV_per_atom": 12, "magnetic_order": "ferromagnetic", "kind_of_order_is_decided_in_this_method": false}, "notes_on_the_results": {"notes": ["With the transitions between bands, the lowest plasmon lies at 1.52 eV, where the mean ε₁ rises through zero and ε₂, with the free electrons' part, is 1.0.", "Up to 8 eV, the mean ε₂ of the transitions between bands has local peaks of 1.4 at 1.2 eV, 0.38 at 2.7 eV and 6.1 at 5.4 eV. It is already over 1 at 0.3 eV, the lowest energy that is looked at, so no onset is given. But it falls under 1 higher up. Counting only energies below 5 eV, it stays there longest from 1.37 eV, and that stretch ends at 4.17 eV. It stays under 1 from the plasmon up to 4.17 eV, which is a clear window of 2.65 eV.", "Between 0.5 and 5 eV, a small sphere of it in water absorbs with its most prominent peak at 1.06 eV, where its cross-section for each volume is 56 μm² per μm³ and ε is −3.5 + 2.0i. The sphere's plasmon needs ε₁ near −3.5 and a small ε₂.", "The remaining notes are on the crystal's structure and ground state.", "The magnetic order is undecided, since the lowest states are too close to rank with confidence.", "The ground state's Fermi level lies about 0.7 eV above a gap of about 2.8 eV, with 2 electrons between them for every 20 atoms."]}, "run_times": {"this_property": ["r²SCAN single point with independent-particle optics (20 atoms, 7×7×7 k-mesh, 209 bands, k·p interpolation between the k-points, spin-polarised): 43 s on 16 vCPUs (AMD EPYC)."]}}